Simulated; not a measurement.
{"formula": "ZnMnTe2", "space_group": "R3m", "property": "altermagnetism and spin splitting", "method": {"name": "r²SCAN+rVV10", "program": "dft", "known_error": "Its classing of a given order agreed with a second analysis for all 137 antiferromagnets in our tests, so it is as sure as the calculated order and structure."}, "notes": ["These values belong to the calculated collinear order, which may well not be the real one, and another order would have others.", "The values leave out spin–orbit coupling.", "The remaining notes are on the crystal's structure and ground state.", "A non-collinear magnetic order, of which none was calculated, may be lower.", "Without a U, the gap in r²SCAN+rVV10 of a compound with moments on an open d shell can be several times too narrow.", "With spin–orbit coupling a gap in r²SCAN+rVV10 is usually too narrow, so it needn't be nearer the real one than the gap without.", "r²SCAN+rVV10 can choose the wrong magnetic order, or give one to a crystal that really has none."], "caution": "The crystal's structure or ground state is in some doubt; see the notes after the results.", "values": {"is_altermagnet": false, "largest_spin_moment_within_a_sphere_μB": 4.31}, "structure": {"cell": {"a": 4.35, "c": 21.595}, "sites": [["Zn", "3a", 0, 0, 0], ["Mn", "3a", 0, 0, 0.499], ["Te", "3a", 0, 0, 0.3731], ["Te", "3a", 0, 0, 0.8777]], "relaxed_in": "r²SCAN+rVV10", "starting_structure": "a calculated one from the Alexandria database"}, "ground_state": {"method": "r²SCAN+rVV10", "program": "dft", "energy_above_hull_meV_per_atom": 26, "magnetic_order": "antiferromagnetic"}, "notes_on_the_results": {"notes": ["In the calculated order, spins are opposed in 2/3 of the Mn–Mn pairs at 4.35 Å. The real crystal's pattern can be another.", "It isn't an altermagnet, since a translation takes one spin's atoms to the other's, which makes the two spins' bands the same at every k-point. None of the orders that were searched is one.", "The remaining notes are on the crystal's structure and ground state.", "In its magnetic order, a distortion strains the crystal by up to 0.4%, which is averaged out in the structure that is given."]}}